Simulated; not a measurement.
{"formula": "Pr2Ru2O7", "space_group": "Fd-3m", "property": "refractive index and optical absorption", "method": {"name": "r²SCAN by independent particles, moved to HSE06's gap, without excitons, local fields, phonons or spin–orbit coupling", "program": "our DFT code", "known_error": "We have no test on magnets or with 4f electrons held in the core, and in our tests on 54 other crystals with direct gaps over 1.2 eV, it missed the refractive index measured below the gap by 3% on average."}, "notes": ["The onsets share the error of HSE06's gap. In our one test on a magnet of a 4d or 5d metal HSE06's gap was about 2 eV wider than the measured one, and in 44 magnetic insulators of 3d metals it missed by 0.7 eV on average.", "The remaining notes are on the crystal's structure and ground state.", "Pr is calculated as trivalent, with its 4f electrons held in the core, so their moment and levels are left out. Its PAW file is pslibrary's, regenerated with an added f projector that was set by agreement with VASP.", "Pr's filled 4f level can really lie above the anions' bands, and narrow the gap greatly.", "r²SCAN can choose the wrong magnetic order, or give one to a crystal that really has none."], "caution": "Some of these results are doubtful; see the notes after them.", "values": {"refractive_index_at_long_wavelengths": 2.65, "electronic_permittivity": 7.0, "refractive_index_at_589_nm": 3.16, "abbe_number": null, "onset_of_direct_absorption_at_1_per_μm_eV": 1.72, "onset_above_band_gap_eV": 0.17, "onset_of_direct_absorption_at_10_per_μm_eV": 1.99, "direct_absorption_at_589_nm_per_μm": 19, "efficiency_of_an_ideal_solar_cell_0.5_μm_thick_by_direct_absorption_percent": 24.7}, "structure": {"origin_choice": 2, "cell": {"a": 10.439}, "sites": [["Pr", "16c", 0, 0, 0], ["Ru", "16d", 0.5, 0.5, 0.5], ["O", "8a", 0.125, 0.125, 0.125], ["O", "48f", 0.4207, 0.125, 0.125]], "relaxed_in": "r²SCAN", "starting_structure": "a calculated one from the Materials Project"}, "ground_state": {"method": "r²SCAN", "program": "our DFT code", "energy_above_hull_meV_per_atom": 12, "magnetic_order_without_4f_moments": "antiferromagnetic", "kind_of_order_is_decided_in_this_method": false}, "notes_on_the_results": {"notes": ["Every transition is moved up by 1.44 eV, which makes the least direct gap 1.67 eV, as in HSE06. The band gap in HSE06 is 1.56 eV, and without phonons nothing is absorbed between the two.", "The transition across r²SCAN's least direct gap is forbidden or nearly so: its Kane energy 2|p|²/m is under 0.01 eV. No transition at that point up to 3.0 eV higher has a mean Kane energy of 1 eV.", "Some polarisation reaches 1 per μm at 1.71 eV, and at 1.97 eV all of them do, a spread of 0.26 eV.", "Up to 9 eV, the mean ε₂, smoothed, has peaks of 4.1 at 2.1 eV, 6.1 at 5.2 eV, 4.9 at 7.1 eV and 6.0 at 8.0 eV.", "Light of 589 nm lies above the direct gap, so the index there is the real part of a complex one, which we haven't tested and which can change fast with the wavelength. The mean index doesn't rise from 656 nm to 486, where it is 3.19 and 3.04, so it has no Abbe number.", "Sunlight (AM1.5G) offers 27.0 mA/cm² above the band gap of 1.56 eV, of which a film 500 nm thick on a mirror, with no reflection at its front, absorbs 21.4 by direct transitions. With only the radiative loss of a perfect absorber with that gap, a film's efficiency would be 24.7%. That is as uncertain as the absorption near the edge.", "The shift exceeds the gap that it corrects, so the strength of the absorption near the edge is uncertain. Where that absorption is strong, the index is uncertain too, even at long wavelengths. In a magnet one shift for all transitions is crude, and those within an ion's own shell, which colour many such crystals, are missing. Its magnetic order, with its orbitals, has less symmetry than the given structure, and so adds to any difference between polarisations. Domains, or warmth, would average that part out. The 4f electrons of Pr are held in the core, so every transition from or to them is missing, and the real crystal can absorb light below these onsets.", "The order of its spins splits polarisations that the given structure makes alike, so the spread of the onsets is unsure, and the birefringence may owe something to that order.", "HSE06 can hold up moments and open a false gap in a compound of a 4d or 5d metal that is really a metal, as many ruthenates and molybdates are.", "The remaining notes are on the crystal's structure and ground state.", "The magnetic order is undecided, since the states that were compared may fill their orbitals differently.", "In its magnetic order, a distortion shifts atoms by up to 0.02 Å, which is averaged out in the structure that is given.", "Without a U, the gap in r²SCAN of a compound with moments on an open d shell can be several times too narrow.", "The ground state leaves out spin–orbit coupling, which is strong on Ru, and can change or remove the moments, and with them the order and any gap."]}, "run_times": {"this_property": ["Our DFT code, HSE06 single point with band energies (44 atoms, 18 k-points, bands at 4 k-points, spin-polarised): 12 min on 32 vCPUs (AMD EPYC).", "Our DFT code, r²SCAN single point with independent-particle optics, 2 runs (44 atoms, 64 k-points, spin-polarised): 58 s (1 k-point for the optics, 130 empty bands) and 52 min (205 empty bands) on 16 vCPUs (AMD EPYC).", "Together these used 21 vCPU-hours."]}}